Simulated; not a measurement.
{"formula": "ScHfZr2P4", "space_group": "P2/m", "property": "orbital make-up of the electronic states", "method": {"name": "r²SCAN, with Löwdin's projections of the states", "program": "our DFT code", "known_error": "In our tests on 61 crystals, our DFT code and VASP agreed within 0.05 eV on a centre and 1 point on a share nine times in ten, but another choice of orbitals often changes a share by 10 to 60% of itself, and typically moves a centre by 0.1 eV, or by 0.3 for an early metal's d and 0.7 for a metal's p."}, "notes": ["Our DFT code projects the states on free atoms' orbitals, made orthogonal by Löwdin's method, and our own script averages over energy, so counts and shares are approximate.", "A shell's centre is the mean energy of the middle 80% of its filled states, over all its element's atoms, and its marks are the means around their 10% and 90% points. Its count includes its share of the bonds, so a formally empty shell has one too.", "Energies are from the Fermi level, and states are counted down to −17 eV. A shell may have gaps between its marks, so its centre is a mean and needn't be a level. Weight in a distant band can pull a mark far out, and the centre too.", "Densities of states are of both spins, and are converged to about 5%, except beside narrow peaks and in dips. Those at the Fermi level are averaged over about 0.1 eV, so beside a steep edge they take in its tail.", "The rest of the states lies in shells that aren't named, such as most elements' outer s, or in no orbital, as between the atoms. Most metals' empty p shells aren't projected on, so their neighbours' counts and shares take in part of that weight.", "The d shell of Sc is wide enough to take in part of the neighbours' states, so its weight in the filled states and at the Fermi level can be too high.", "These states are calculated without spin–orbit coupling, which would split Hf 5d."], "values": {"filled_shells": {"Sc 3d": {"electrons_per_atom": 1.9, "centre_eV": -3.36, "lower_mark_eV": null, "upper_mark_eV": -0.7}, "Hf 5d": {"electrons_per_atom": 3.1, "centre_eV": null, "lower_mark_eV": null, "upper_mark_eV": -0.8}, "Zr 4d": {"electrons_per_atom": 3.1, "centre_eV": -3.58, "lower_mark_eV": null, "upper_mark_eV": -0.5}, "P 3p": {"electrons_per_atom": 3.9, "centre_eV": -4.03, "lower_mark_eV": -5.7, "upper_mark_eV": -2.3}}, "states_at_the_fermi_level_per_eV_per_atom": 0.4, "mean_states_per_eV_per_atom_in_ranges_from_the_fermi_level": {"−1.5 to 0 eV": 0.24, "−0.3 to 0 eV": 0.35, "0 to 0.3 eV": 0.42, "0 to 1.5 eV": 0.6}, "shares_at_the_fermi_level_percent": {"Zr 4d": 50, "Hf 5d": 17, "P 3p": 15, "Sc 3d": 12, "the rest": 7}, "states_at_the_fermi_level_per_eV_per_atom_of_its_element": {"Sc 3d": 0.37, "Hf 5d": 0.52, "Zr 4d": 0.79, "P 3p": 0.11}}, "structure": {"cell": {"a": 6.459, "b": 3.727, "c": 6.467, "beta": 109.37}, "sites": [["Sc", "1a", 0, 0, 0], ["Hf", "1e", 0.5, 0.5, 0], ["Zr", "1f", 0, 0.5, 0.5], ["Zr", "1g", 0.5, 0, 0.5], ["P", "2m", 0.2522, 0, 0.7539], ["P", "2n", 0.25, 0.5, 0.2469]], "relaxed_in": "r²SCAN", "starting_structure": "a calculated one from the Alexandria database"}, "ground_state": {"method": "r²SCAN", "program": "our DFT code", "energy_above_hull_meV_per_atom": 29, "magnetic_order": "none"}, "notes_on_the_results": {"notes": ["Part of Hf 5d lies far down, among the s bands, which pull its lower mark down to −9.7 eV, and can pull its centre too, which comes out at −4.07 eV, so neither is given as a value.", "Part of Sc 3d lies far down, among the s bands, which pull its lower mark down to −8.4 eV, so that isn't given as a value.", "Part of Zr 4d lies far down, among the s bands, which pull its lower mark down to −8.6 eV, so that isn't given as a value.", "Within 1.5 eV of the Fermi level the density of states, per eV and atom and averaged over about 0.1 eV, is highest (0.84) at the upper end of that range. Within 1.5 eV of the Fermi level it is lowest (0.12) at the lower end of that range."]}, "run_times": {"this_property": ["Our DFT code, r²SCAN single point with density of states (8 atoms, 360 k-points, 2,178-point k-mesh for the density of states): 33 s on 16 vCPUs (AMD EPYC)."]}}